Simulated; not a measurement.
{"formula": "Ba6Ge5N2", "space_group": "Pmmn", "property": "surface energy and work function", "of": {"face": "(0 1 0)", "termination": "Ge, with Ba at 0.18 Å beneath it as cut"}, "method": {"name": "r²SCAN on a slab", "program": "dft", "known_error": "In our r²SCAN tests, work functions were 0.2 eV too low on average and up to 0.7 (37 faces of 16 crystals), and five elements' mean surface energies within 21% of measurement; compounds' are untested."}, "notes": ["The surface stress is rough: in our test on one face of a metal, it went from 0.8 to 1.9 N/m with the mesh and the thickness.", "The cut breaks 19.8 Ba–Ge (3.46 to 3.75 Å) bonds per nm², for the two new faces together.", "The slab is bare and stoichiometric. A learned potential (PET-OMat) chose its cut and starting positions, from which r²SCAN relaxed it. A reconstruction may have been missed, and no other thickness was tried."], "structure": {"origin_choice": 2, "cell": {"a": 4.184, "b": 18.941, "c": 9.666}, "sites": [["Ba", "2a", 0.25, 0.25, 0.2453], ["Ba", "2b", 0.25, 0.75, 0.1556], ["Ba", "4e", 0.25, 0.0669, 0.8872], ["Ba", "4e", 0.25, 0.6105, 0.4645], ["Ge", "2a", 0.25, 0.25, 0.5907], ["Ge", "4e", 0.25, 0.0575, 0.2597], ["Ge", "4e", 0.25, 0.6175, 0.8464], ["N", "4e", 0.25, 0.17, 0.7082]], "relaxed_in": "r²SCAN", "starting_structure": "a calculated one from the Materials Project", "slab": {"atoms": 26, "thickness_A": 18.9, "surface_cell": {"a": 4.18, "b": 9.67, "gamma": 90.0}}}, "values": {"surface_energy_J_per_m2": 0.69, "work_function_eV": 2.7, "tensile_surface_stress_averaged_over_directions_N_per_m": 0.4, "outer_atoms_move_out_from_slab_middle_A": {"Ge": -0.34}}, "ground_state": {"method": "r²SCAN", "program": "dft", "energy_above_hull_meV_per_atom": 0, "magnetic_order": "none"}, "run_times": {"this_property": ["The learned potential PET-OMat, first guess at the structure, which DFT may not use (26 atoms): 10 s on 4 vCPUs (AMD EPYC).", "The learned potential PET-OMat, screening and relaxations of candidate slabs, 3 runs (at most 112 atoms): from 43 s (1 face) to 6.0 min (13 faces) on 16 vCPUs, summing to 9.0 min.", "r²SCAN relaxation in a fixed cell, 6 runs (cell with vacuum): from 43 s (26 atoms, 36 k-points, 6 steps) to 3.3 min (52 atoms, 18 k-points, 7 steps) on 16 vCPUs (AMD EPYC), summing to 11 min.", "r²SCAN single point, 9 runs: from 34 s (26 atoms, 78 k-points, cell with vacuum) to 2.5 min (52 atoms, 39 k-points, cell with vacuum) on 16 vCPUs (AMD EPYC), summing to 11 min.", "Together these used 8.3 vCPU-hours.", "These runs were for 6 cuts of its faces together."]}}